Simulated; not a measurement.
{"formula": "CsCdPO4", "space_group": "P2_1", "property": "electric field gradients and quadrupole couplings", "method": {"name": "r²SCAN", "program": "dft", "known_error": "In our tests on 74 crystals, 83 quadrupole couplings of various elements lay typically 10% from the measured ones, and within 25% four times in five, though small ones can be far off."}, "notes": ["The gradients are for atoms at rest. Vzz is the tensor's principal value of largest size. A coupling is the size of eQVzz/h, for the isotope's tabulated quadrupole moment Q (Stone, IAEA, INDC(NDS)-0833, 2021). A site's number counts its element's sites in the structure's order.", "The remaining notes are on the crystal's structure and ground state.", "The gap in r²SCAN is typically 20 to 30% too narrow, by our tests."], "caution": "Some of these results are doubtful; see the notes after them.", "structure": {"cell": {"a": 9.136, "b": 5.669, "c": 9.546, "beta": 90.18}, "sites": [["Cs", "2a", 0.1807, 0, 0.4847], ["Cs", "2a", 0.3219, 0.9569, 0.9844], ["Cd", "2a", 0.0949, 0.4502, 0.1628], ["Cd", "2a", 0.4272, 0.5101, 0.6584], ["P", "2a", 0.1019, 0.4498, 0.8109], ["P", "2a", 0.4159, 0.4709, 0.3068], ["O", "2a", 0.0486, 0.0736, 0.1833], ["O", "2a", 0.079, 0.1863, 0.774], ["O", "2a", 0.1826, 0.4722, 0.9528], ["O", "2a", 0.1954, 0.5659, 0.6951], ["O", "2a", 0.2512, 0.5163, 0.3322], ["O", "2a", 0.4375, 0.2558, 0.2095], ["O", "2a", 0.4887, 0.6892, 0.2418], ["O", "2a", 0.4911, 0.3994, 0.4472]], "relaxed_in": "r²SCAN", "starting_structure": "a measured one from the Crystallography Open Database"}, "values": {"sites": {"Cs1": {"Vzz_1e21_V_per_m2": 8.3, "asymmetry": 0.67, "isotope": "133Cs", "quadrupole_coupling_size_MHz": 0.688, "highest_NQR_line_MHz": 0.14}, "Cs2": {"Vzz_1e21_V_per_m2": -4.87, "asymmetry": 0.94, "isotope": "133Cs", "quadrupole_coupling_size_MHz": 0.404, "highest_NQR_line_MHz": 0.078}, "Cd1": {"Vzz_1e21_V_per_m2": -5.48, "asymmetry": 0.88}, "Cd2": {"Vzz_1e21_V_per_m2": 3.74, "asymmetry": 0.93}, "P1": {"Vzz_1e21_V_per_m2": -0.132, "asymmetry": 0.44}, "P2": {"Vzz_1e21_V_per_m2": 1.15, "asymmetry": 0.55}, "O1": {"Vzz_1e21_V_per_m2": 8.98, "asymmetry": 0.41, "Vzz_axis": "at 13° to its shortest bond (to P)", "isotope": "17O", "quadrupole_coupling_size_MHz": 5.56, "highest_NQR_line_MHz": 1.62}, "O2": {"Vzz_1e21_V_per_m2": 9.45, "asymmetry": 0.38, "Vzz_axis": "at 13° to its shortest bond (to P)", "isotope": "17O", "quadrupole_coupling_size_MHz": 5.85, "highest_NQR_line_MHz": 1.71}, "O3": {"Vzz_1e21_V_per_m2": 9.42, "asymmetry": 0.41, "Vzz_axis": "at 14° to its shortest bond (to P)", "isotope": "17O", "quadrupole_coupling_size_MHz": 5.83, "highest_NQR_line_MHz": 1.7}, "O4": {"Vzz_1e21_V_per_m2": 9.17, "asymmetry": 0.42, "Vzz_axis": "at 12° to its shortest bond (to P)", "isotope": "17O", "quadrupole_coupling_size_MHz": 5.67, "highest_NQR_line_MHz": 1.65}, "O5": {"Vzz_1e21_V_per_m2": 8.6, "asymmetry": 0.57, "Vzz_axis": "at 14° to its shortest bond (to P)", "isotope": "17O", "quadrupole_coupling_size_MHz": 5.33, "highest_NQR_line_MHz": 1.51}, "O6": {"Vzz_1e21_V_per_m2": 7.85, "asymmetry": 0.5, "Vzz_axis": "at 14° to its shortest bond (to P)", "isotope": "17O", "quadrupole_coupling_size_MHz": 4.86, "highest_NQR_line_MHz": 1.4}, "O7": {"Vzz_1e21_V_per_m2": 9.15, "asymmetry": 0.34, "Vzz_axis": "towards a neighbouring P", "isotope": "17O", "quadrupole_coupling_size_MHz": 5.66, "highest_NQR_line_MHz": 1.66}, "O8": {"Vzz_1e21_V_per_m2": 8.37, "asymmetry": 0.64, "Vzz_axis": "towards a neighbouring P", "isotope": "17O", "quadrupole_coupling_size_MHz": 5.18, "highest_NQR_line_MHz": 1.46}}}, "ground_state": {"method": "r²SCAN", "program": "dft", "energy_above_hull_meV_per_atom": 0, "magnetic_order": "none"}, "notes_on_the_results": {"notes": ["By Löwdin's projections, O2's p orbital along the axis of Vzz holds 1.57 electrons, and the two across it 1.79 each on average; O3's p orbital along the axis of Vzz holds 1.57 electrons, and the two across it 1.78 each on average; O4's p orbital along the axis of Vzz holds 1.57 electrons, and the two across it 1.79 each on average. These counts move charge from anions to cations, so they compare only between sites with like neighbours, and to about 0.03 electron. In our tests such counts followed large changes of a gradient, but not always those of about 10%.", "Where the asymmetry is near 1, Vzz's sign and axis say little."]}, "run_times": {"this_property": ["r²SCAN single point with electric field gradients (28 atoms, 80 k-points): 21 s on 16 vCPUs (AMD EPYC).", "r²SCAN single point (28 atoms, 80 k-points): 37 s on 16 vCPUs (AMD EPYC).", "Together these used 15 vCPU-minutes."]}}